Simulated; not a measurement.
{"formula": "TiCrGeC", "space_group": "P-3m1", "property": "relaxed structure and formation energy", "method": {"name": "r²SCAN", "program": "dft", "known_error": "On magnetic metals in our tests, it missed measured formation enthalpies by 0.08 eV per atom and volumes by 2% on average. Its competing phases and elements may have used any of our builds. Put on one zero, their energies agreed within 0.13 meV per atom in nine of ten, but about one magnetic run in fifty ended in another state."}, "notes": ["A learned potential took the relaxation's first steps, and DFT finished it. No distortion of lower symmetry was looked for, except any that an order of spins or orbitals brings, so the crystal may be unstable against one.", "The hull is built from a list of measured and predicted phases of these elements, in the same method. Most of those were relaxed by a learned potential and then loosely by DFT, which in a few left the potential's cell as it was.", "In our tests the cohesive energies of 22 transition metals missed by 0.4 eV per atom on average, and a compound carries its elements' errors in proportion.", "The states at the Fermi level are averaged over about 0.1 eV.", "A label such as C1 counts that element's sites, in the structure's order.", "Our list of phases has no other structure of this formula, so none was compared.", "r²SCAN puts the magnetic metals Cr, Fe and Co too low in energy beside many of their compounds, so one that has been made can seem unstable, most of all where that element is among its competing phases. In our tests, the formation energies of CoSb, Co₂P, Zr₂Co, HfCo₂, FeGe, FeSi and Cr₃Si lay about 0.1 to 0.2 eV per atom above measured ones, but those of Pt's alloys with Cr or Fe (CrPt₃, FePt, FePt₃ and Fe₃Pt) lay about as far below.", "r²SCAN can give a metal moments that are too large, or that the real one lacks, and can choose the wrong order."], "structure": {"cell": {"a": 3.059, "c": 12.531}, "sites": [["Ti", "2d", "1/3", "2/3", 0.0928], ["Cr", "2d", "1/3", "2/3", 0.4197], ["Ge", "2d", "1/3", "2/3", 0.7417], ["C", "1a", 0, 0, 0], ["C", "1b", 0, 0, 0.5]], "relaxed_in": "r²SCAN", "before_relaxation": {"source": "a calculated one, made by putting other elements into a structure from the Materials Project or the Crystallography Open Database and relaxing it with the learned potential PET-OMat", "space_group": "P-3m1", "cell": {"a": 3.042, "c": 12.235}, "sites": [["Ti", "2d", "1/3", "2/3", 0.0956], ["Cr", "2d", "1/3", "2/3", 0.4189], ["Ge", "2d", "1/3", "2/3", 0.7341], ["C", "1a", 0, 0, 0], ["C", "1b", 0, 0, 0.5]]}}, "values": {"formation_energy_eV_per_atom": -0.467, "energy_above_hull_meV_per_atom": 28, "cohesive_energy_eV_per_atom": 5.38, "band_gap_eV": 0.0, "states_at_fermi_level_per_eV_per_atom": 0.37, "unenhanced_sommerfeld_coefficient_mJ_per_K2_per_mol_of_atoms": 0.87, "density_g_per_cm3": 6.03, "volume_Å3_per_atom": 12.7, "magnetic_order": "antiferromagnetic", "kind_of_order_is_decided_in_this_method": true, "net_moment_μB_per_formula_unit": 0.0, "dimensions_of_bonding": 3, "is_polar": false, "nearest_neighbours_Å": {"Cr–C": 2.03, "Ti–C": 2.11, "Cr–Ge": 2.69}, "neighbours": {"Ti": "3 C at 2.11 Å, 3 Ge at 2.72 Å and 9 Ti (3 at 2.92 and 6 at 3.06 Å)", "Cr": "3 C at 2.03 Å, 9 Cr (3 at 2.68 and 6 at 3.06 Å) and 3 Ge at 2.69 Å", "Ge": "3 Cr at 2.69 Å, 3 Ti at 2.72 Å and 6 Ge at 3.06 Å", "C1": "6 Ti at 2.11 Å [CTi₆ octahedron]", "C2": "6 Cr at 2.03 Å [CCr₆ octahedron, angles 82 to 98°]"}, "lowest_mixture_of_other_formulas": [{"formula": "TiC", "space_group": "Fm-3m", "share_of_atoms": 0.5, "formation_energy_eV_per_atom": -0.98, "structure_is_from": "the Materials Project"}, {"formula": "Cr5Ge3", "space_group": "I4/mcm", "share_of_atoms": 0.4, "formation_energy_eV_per_atom": -0.012, "structure_is_from": "the Materials Project"}, {"formula": "Ge", "share_of_atoms": 0.1}], "energy_above_that_mixture_meV_per_atom": 28}, "notes_on_the_results": {"notes": ["Through its 3 C, Ti shares edges with 3 Ti, and corners with 9 Ti (Ti–C–Ti 93 to 180°). Through its 3 C, Cr shares edges with 3 Cr, and corners with 9 Cr (Cr–C–Cr 98 to 180°). That count leaves out Ge.", "The formation energy is relative to ω-Ti (lower in r²SCAN than its usual form), antiferromagnetic bcc Cr, diamond Ge and graphite."]}, "run_times": {"relaxation_and_ground_state": ["r²SCAN single point, 13 runs (8 atoms): from 7 s (128 k-points, spin-polarised) to 22 s (972 k-points, spin-polarised) on 4 vCPUs (AMD EPYC), summing to 3.3 min.", "r²SCAN single point, 18 runs (spin-polarised): from 9 s (16 atoms, 338 k-points, light settings) to 69 s (32 atoms, 192 k-points, light settings) on 16 vCPUs, summing to 6.8 min.", "r²SCAN relaxation, 8 runs (spin-polarised): from 14 s (8 atoms, 432 k-points, 6 steps) to 64 s (32 atoms, 100 k-points, 8 steps) on 16 vCPUs (AMD EPYC), summing to 3.1 min.", "r²SCAN single point with band energies (8 atoms, 972 k-points, bands at 231 k-points, spin-polarised): 22 s on 16 vCPUs (Intel Xeon).", "Together these used 3.0 vCPU-hours."]}}